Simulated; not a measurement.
{"material": "amorphous SiO₂/largely crystalline HfO₂ with an oxide layer of 50% Lu and 50% Nb", "family": "dipole layers between amorphous silica and largely crystalline hafnia", "design": {"dopant": "Nb", "codopant": "Lu", "share": 50}, "added_cations_1e14_per_cm2": {"Lu": 3.63, "Nb": 3.63}, "method": "Learned potentials made this structure. NEP89 quenched the two films, and PET-MAD relaxed them, and then, with every mass set to 25 u, melted the middle of the stack at 5000 K, held it at 3200 K for 4.5 ps, cooled it to 1400 K in 9 ps and then to 100 K, and relaxed it. r²SCAN at 500 eV (PAW, Γ point, dipole correction) then relaxed it for up to 12 steps, towards 0.12 eV/Å. Atoms tagged 0 stayed where the potentials put them, and those tagged 2 moved as one body. The undoped stacks' and crystalline oxides' values were calculated beforehand in the DFT code, with the same PAW files. A threshold shift is the vacuum step of a blank, which is the same stack with a layer of HfO₂, less this stack's.", "check_against_measurements": "This method missed its check: for six elements, differences between mean shifts were 0.32 V off, where 0.25 was allowed and predicting no change gives 0.44. That supports a large change's direction, and not its size. The other quantities are unchecked. No measured shift was compared for Lu. No measured shift was compared for Nb.", "limits": "There is no silicon channel, gate metal or fixed charge, and the layer was put at the interface by hand. The potentials have no explicit long-range electrostatics. PET-MAD's energies favour large dipoles more than r²SCAN's do, so it probably exaggerates differences between layers. The slab's free faces can set its gap. The melt's height is fixed by an assumed volume for each oxide, which the added thickness mostly repeats.", "note": "This is one small glass. Its step scatters from glass to glass by 0.6 to 1.2 V, depending on the layer, so only the mean of many is a prediction. A state's shares are as the DFT code divides it among the atoms, and another division would give other shares.", "zero_of_the_shifts": "The blank only adds HfO₂ to HfO₂, which should shift nothing, yet its vacuum step lies 0.26 ± 0.05 V from that of the stack with no layer, for an unknown cause. So the zero of these shifts is unsure by about that much, and those from the blank were mostly more negative than the measured ones.", "threshold_shift_of_all_cells_V": {"mean": 0.104, "standard_error": 0.074, "cells": 128, "mean_from_the_stack_with_no_layer": 0.369}, "r2SCAN": {"vacuum_step_hafnia_less_silica_eV": -1.68, "slab_gap_eV": 3.023, "highest_filled_state_shares": {"O": 0.95, "Si": 0.0, "Hf": 0.05, "Lu": 0.0, "Nb": 0.0}, "lowest_empty_state_shares": {"O": 0.34, "Si": 0.0, "Hf": 0.05, "Lu": 0.01, "Nb": 0.59}, "threshold_shift_V": 0.02, "largest_force_left_eV_per_angstrom": 0.208, "dopants": {"Lu": {"effective_coordination_number": 5.41, "oxygen_bond_angstrom": 2.228, "share_of_its_oxygens_on_Si": 0.64, "share_of_its_oxygens_on_Hf": 0.32}, "Nb": {"effective_coordination_number": 4.5, "oxygen_bond_angstrom": 1.921, "share_of_its_oxygens_on_Si": 0.21, "share_of_its_oxygens_on_Hf": 0.68}}, "Si_O_Si_bridges": 40, "oxygens_on_one_Si": 17, "O_O_bonds": 0}, "structure_from_the_learned_potentials": {"cell_angstrom": [10.5, 10.5, 29.0], "elements": "O O O O O O Si O O O O Si O Si O O O O O O Si Si O O O Si O O Si Si O O Si O O O Si Si O O O Si O Si O Si O O O O O Si Si Si O O Si Si O Si O Si O Si O O O Si O O O Si O Hf Hf O O Hf O Hf Hf O O Hf O O Hf O O O O O Hf Hf Hf O O O O O O Hf O Hf O O O Hf O Hf O Hf Hf Hf O O Hf O O O O O O Hf O O O O O O O O Hf O O O Hf Hf O O Hf Hf O O O Lu O Nb Lu Lu Nb O Nb O O Lu O O O O O O Nb O O O O O", "tags": "011100101001001010101011100101000010110010110100011001110010010011011101122211221122222221111111222122221222111221111121211112221121122121222111111111111111111111111111", "positions_angstrom": [[5.513, 0.102, 5.379], [10.042, 0.689, 9.835], [6.916, 0.902, 17.815], [6.128, 7.235, 10.23], [1.048, 9.253, 6.142], [4.401, 6.578, 8.267], [4.399, 3.624, 9.569], [0.268, 1.223, 5.338], [5.028, 6.416, 12.503], [9.171, 1.807, 7.324], [7.974, 6.078, 5.21], [4.233, 2.659, 15.14], [6.774, 4.021, 6.188], [9.333, 6.546, 7.951], [4.898, 9.154, 12.242], [2.059, 8.61, 8.456], [0.328, 0.024, 12.258], [5.366, 3.629, 8.27], [9.242, 6.519, 9.564], [2.837, 3.448, 8.829], [5.014, 7.753, 9.175], [8.251, 4.642, 5.988], [4.882, 4.978, 10.361], [2.812, 2.729, 15.99], [7.494, 5.749, 11.554], [6.03, 10.327, 8.393], [4.247, 4.987, 6.225], [6.471, 0.058, 9.895], [10.263, 1.562, 8.476], [2.318, 8.738, 10.023], [8.074, 7.434, 7.397], [4.642, 2.486, 5.97], [9.298, 1.867, 5.704], [9.106, 3.44, 5.266], [1.443, 2.127, 11.04], [2.879, 0.58, 5.878], [5.298, 2.519, 12.327], [0.754, 5.041, 12.322], [4.71, 0.629, 7.852], [7.489, 8.835, 5.283], [1.007, 4.982, 15.628], [4.408, 0.924, 6.262], [1.32, 7.947, 10.962], [1.839, 6.196, 14.932], [7.22, 0.104, 7.339], [5.887, 5.92, 11.196], [5.75, 8.758, 8.156], [9.016, 5.047, 7.377], [2.831, 7.26, 6.322], [0.247, 3.058, 8.971], [2.152, 10.321, 10.324], [1.318, 0.357, 6.258], [1.547, 7.996, 7.049], [1.533, 3.358, 9.907], [4.124, 2.63, 13.543], [9.997, 6.095, 12.06], [7.268, 7.373, 5.963], [4.265, 6.544, 6.645], [6.443, 5.003, 17.57], [5.257, 3.793, 6.657], [1.049, 0.831, 7.795], [2.868, 9.822, 14.711], [5.643, 7.14, 6.003], [7.098, 10.354, 5.727], [4.587, 2.562, 10.814], [3.874, 8.344, 10.132], [0.276, 7.023, 7.331], [0.858, 0.597, 10.832], [6.175, 3.854, 12.639], [1.435, 4.684, 10.863], [8.124, 0.929, 5.066], [8.77, 6.695, 11.101], [2.209, 10.038, 20.296], [0.429, 1.964, 23.504], [0.429, 7.219, 23.502], [5.682, 3.118, 23.925], [6.152, 1.192, 12.578], [6.138, 2.893, 17.447], [9.183, 8.369, 23.926], [9.18, 9.804, 22.398], [9.912, 5.966, 16.343], [9.092, 9.826, 20.234], [2.174, 8.367, 23.928], [7.429, 7.221, 23.507], [7.428, 0.715, 21.917], [3.928, 0.715, 21.915], [2.179, 4.553, 22.405], [5.68, 8.368, 23.934], [9.18, 5.927, 23.875], [8.814, 1.594, 13.513], [4.402, 2.361, 18.515], [10.458, 9.85, 18.093], [0.094, 9.341, 16.147], [0.43, 0.546, 19.707], [7.569, 1.156, 19.803], [4.17, 10.066, 18.015], [7.432, 3.441, 22.11], [3.929, 5.966, 21.92], [0.432, 5.958, 21.922], [2.705, 8.535, 13.666], [0.431, 3.432, 22.113], [3.928, 7.217, 23.506], [5.676, 0.677, 23.872], [2.178, 9.802, 22.397], [7.08, 3.023, 19.211], [0.429, 8.682, 22.104], [2.182, 5.925, 23.876], [5.681, 4.558, 22.401], [0.386, 7.111, 19.21], [3.871, 0.572, 19.651], [8.725, 8.24, 11.599], [5.679, 9.806, 22.403], [9.183, 4.556, 22.404], [7.484, 5.248, 19.408], [5.61, 4.929, 20.251], [7.707, 7.197, 19.394], [3.954, 5.818, 19.787], [5.752, 0.056, 20.235], [2.177, 3.114, 23.933], [2.013, 1.702, 18.957], [3.93, 3.44, 22.116], [3.656, 4.808, 17.938], [2.237, 4.808, 20.255], [5.592, 10.125, 16.734], [1.0, 4.004, 18.105], [9.178, 0.674, 23.87], [3.93, 8.689, 22.117], [0.428, 0.708, 21.919], [5.095, 4.001, 15.651], [6.402, 8.233, 16.698], [7.428, 5.967, 21.922], [4.473, 7.132, 18.449], [4.918, 6.176, 16.763], [9.18, 3.116, 23.93], [5.677, 5.926, 23.875], [9.129, 4.568, 20.377], [7.43, 1.971, 23.5], [9.293, 8.222, 18.978], [7.428, 8.689, 22.116], [2.178, 0.672, 23.869], [3.928, 1.967, 23.501], [0.319, 5.2, 19.613], [6.749, 8.493, 13.636], [5.975, 6.574, 14.976], [8.471, 6.114, 14.994], [6.848, 4.661, 14.414], [9.365, 8.8, 14.507], [2.609, 3.177, 17.833], [0.212, 8.303, 12.647], [6.872, 9.927, 11.786], [7.621, 7.995, 15.186], [0.805, 7.379, 15.496], [8.358, 1.295, 15.191], [9.452, 1.804, 19.624], [4.467, 9.493, 15.07], [0.645, 1.726, 13.622], [0.37, 3.729, 13.122], [3.365, 6.418, 15.4], [9.177, 7.902, 16.92], [2.423, 0.699, 14.07], [9.231, 5.298, 18.034], [7.421, 10.205, 15.475], [4.675, 7.982, 13.514], [10.171, 0.877, 15.629], [5.171, 1.543, 15.903], [7.64, 2.973, 15.801], [1.657, 6.061, 13.292], [2.005, 9.631, 16.055]]}, "structure_after_r2SCAN": {"cell_angstrom": [10.5, 10.5, 29.0], "elements": "O O O O O O Si O O O O Si O Si O O O O O O Si Si O O O Si O O Si Si O O Si O O O Si Si O O O Si O Si O Si O O O O O Si Si Si O O Si Si O Si O Si O Si O O O Si O O O Si O Hf Hf O O Hf O Hf Hf O O Hf O O Hf O O O O O Hf Hf Hf O O O O O O Hf O Hf O O O Hf O Hf O Hf Hf Hf O O Hf O O O O O O Hf O O O O O O O O Hf O O O Hf Hf O O Hf Hf O O O Lu O Nb Lu Lu Nb O Nb O O Lu O O O O O O Nb O O O O O", "tags": "011100101001001010101011100101000010110010110100011001110010010011011101122211221122222221111111222122221222111221111121211112221121122121222111111111111111111111111111", "positions_angstrom": [[5.513, 0.102, 5.379], [10.112, 0.69, 9.85], [7.069, 1.407, 17.543], [6.212, 6.984, 10.118], [1.048, 9.253, 6.142], [4.401, 6.578, 8.267], [4.362, 3.685, 9.522], [0.268, 1.223, 5.338], [5.198, 6.536, 12.529], [9.171, 1.807, 7.324], [7.974, 6.078, 5.21], [4.334, 3.117, 14.902], [6.774, 4.021, 6.188], [9.333, 6.546, 7.951], [5.209, 9.42, 11.98], [2.059, 8.61, 8.456], [0.554, 0.101, 12.227], [5.366, 3.629, 8.27], [9.23, 6.534, 9.57], [2.837, 3.448, 8.829], [5.094, 7.686, 9.184], [8.251, 4.642, 5.988], [4.663, 5.046, 10.365], [2.901, 3.196, 15.707], [7.599, 5.994, 11.762], [6.03, 10.327, 8.393], [4.247, 4.987, 6.225], [6.56, 0.162, 9.849], [10.263, 1.562, 8.476], [2.426, 8.781, 9.991], [8.074, 7.434, 7.397], [4.642, 2.486, 5.97], [9.298, 1.867, 5.704], [9.106, 3.44, 5.266], [1.486, 2.194, 11.017], [2.879, 0.58, 5.878], [5.374, 2.765, 12.13], [0.877, 5.25, 12.196], [4.71, 0.629, 7.852], [7.489, 8.835, 5.283], [1.18, 5.476, 15.524], [4.408, 0.924, 6.262], [1.401, 8.059, 10.947], [1.976, 6.582, 14.646], [7.22, 0.104, 7.339], [5.914, 5.751, 11.225], [5.75, 8.758, 8.156], [9.016, 5.047, 7.377], [2.831, 7.26, 6.322], [0.23, 3.064, 8.961], [2.307, 10.395, 10.23], [1.318, 0.357, 6.258], [1.547, 7.996, 7.049], [1.526, 3.415, 9.852], [4.244, 3.076, 13.307], [10.109, 6.295, 12.034], [7.268, 7.373, 5.963], [4.265, 6.544, 6.645], [6.557, 5.455, 17.277], [5.257, 3.793, 6.657], [1.049, 0.831, 7.795], [3.092, 10.135, 14.474], [5.643, 7.14, 6.003], [7.098, 10.354, 5.727], [4.649, 2.556, 10.684], [3.955, 8.298, 10.15], [0.276, 7.023, 7.331], [0.994, 0.618, 10.764], [6.194, 4.214, 12.139], [1.43, 4.782, 10.728], [8.124, 0.929, 5.066], [8.834, 6.867, 11.103], [2.332, 10.567, 20.03], [0.546, 2.537, 23.235], [0.547, 7.792, 23.233], [5.799, 3.69, 23.656], [6.352, 1.59, 12.586], [6.309, 3.364, 17.105], [9.3, 8.942, 23.658], [9.297, 10.377, 22.129], [10.019, 6.432, 16.083], [9.247, 10.343, 19.964], [2.291, 8.94, 23.659], [7.546, 7.794, 23.238], [7.546, 1.288, 21.648], [4.046, 1.288, 21.646], [2.296, 5.126, 22.136], [5.797, 8.941, 23.665], [9.297, 6.5, 23.606], [9.004, 1.785, 12.926], [4.544, 2.886, 18.187], [10.588, 10.39, 17.797], [0.228, 9.879, 15.863], [0.557, 1.074, 19.432], [7.703, 1.695, 19.522], [4.301, 10.564, 17.757], [7.55, 4.014, 21.841], [4.046, 6.539, 21.651], [0.55, 6.531, 21.653], [2.977, 8.88, 13.402], [0.548, 4.005, 21.844], [4.046, 7.79, 23.237], [5.794, 1.25, 23.603], [2.295, 10.375, 22.128], [7.21, 3.537, 18.911], [0.546, 9.255, 21.835], [2.299, 6.498, 23.607], [5.798, 5.13, 22.132], [0.532, 7.56, 18.861], [3.997, 1.098, 19.36], [8.853, 8.437, 11.501], [5.796, 10.378, 22.134], [9.3, 5.128, 22.135], [7.598, 5.736, 19.099], [5.723, 5.472, 19.976], [7.907, 7.683, 19.06], [4.061, 6.362, 19.538], [5.878, 0.608, 19.967], [2.294, 3.687, 23.664], [2.165, 2.185, 18.683], [4.047, 4.013, 21.847], [3.726, 5.304, 17.712], [2.351, 5.348, 20.009], [5.75, 10.627, 16.494], [1.097, 4.397, 17.907], [9.295, 1.247, 23.602], [4.047, 9.262, 21.848], [0.546, 1.281, 21.65], [5.186, 4.479, 15.363], [6.779, 8.873, 16.587], [7.545, 6.54, 21.654], [4.625, 7.623, 18.167], [4.961, 6.57, 16.531], [9.297, 3.689, 23.661], [5.795, 6.499, 23.606], [9.231, 5.115, 20.111], [7.547, 2.544, 23.231], [9.476, 8.733, 18.709], [7.546, 9.262, 21.847], [2.295, 1.245, 23.6], [4.045, 2.54, 23.232], [0.434, 5.665, 19.338], [6.932, 8.836, 13.429], [6.068, 7.136, 14.882], [8.541, 6.586, 14.788], [6.897, 5.298, 13.992], [9.421, 9.326, 14.309], [2.725, 3.659, 17.549], [0.316, 8.462, 12.635], [7.219, 10.313, 11.723], [7.787, 8.512, 15.026], [0.855, 7.806, 14.852], [8.436, 1.778, 14.608], [9.592, 2.338, 19.376], [4.674, 9.826, 14.874], [0.892, 1.983, 13.345], [0.485, 3.996, 13.082], [3.454, 6.867, 15.191], [9.446, 8.362, 16.658], [2.709, 1.055, 13.885], [9.334, 5.699, 17.726], [7.466, 10.775, 15.079], [4.901, 8.294, 13.282], [10.23, 1.33, 15.248], [5.273, 2.015, 15.658], [7.714, 3.451, 15.24], [1.93, 6.204, 13.05], [2.15, 9.926, 15.771]]}, "run_times": ["melt and quench of 2 cells with the learned potential PET-MAD, 64 runs (168 atoms): 2,389 to 7,216 s each on 4 vCPUs (AMD EPYC, Intel Xeon).", "r²SCAN relaxation, 128 runs (168 atoms): 129 to 948 s each on 16 vCPUs (AMD EPYC, Intel Xeon).", "HSE06 single point, 4 runs (168 atoms): 418 to 875 s each on 16 vCPUs (AMD EPYC, Intel Xeon)."]}